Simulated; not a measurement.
{"material": "HfSSe (S–Hf–Se from the bottom) on SnS₂, antiparallel", "series": ["One layer on SnS₂, antiparallel, on a common lattice: the upper layer changes", "HfSSe (S–Hf–Se from the bottom) on one layer, antiparallel, on a common lattice: the lower layer changes"], "method": "Plane-wave PAW DFT in VASP, with static nuclei and a dipole correction, for a free-standing stack. It's relaxed in r²SCAN+rVV10 at 380 eV and 12×12 k-points, and again in each of rev-vdW-DF2, optB86b-vdW and LDA, on that method's own lattice. The layers are strained to one lattice, at which their tensions cancel, so there is no moiré. HSE06-D3(BJ) gives single points on the r²SCAN+rVV10 structures, at 350 eV and 9×9 k-points. Levels are generalised Kohn–Sham ones, on the mesh and the lines of symmetry, or for HSE06 on its mesh and at the main method's edges and valleys. Spin–orbit coupling is left out unless it's named, and starts with spin were tried in r²SCAN+rVV10. Each layer's type of structure is assumed, and it may never have been made in that form. The whole upper layer is shifted along the cell's long diagonal, and at each shift only its mean place in the plane is held. Each stacking keeps its symmetry, which in the hollows is threefold. Barriers and stresses are read from a Fourier series through those energies and slopes. Real bilayers switch by moving their walls, so the barrier gives no coercive field. The FFT grids are set by hand, so that compared runs share them, and VASP warns wherever one is under its accurate size.", "definitions": "In the eclipsed stacking the facing anions lie over each other, and the hollow ones are a third and two thirds of the cell's long diagonal from it. A stacking's letters are its planes' sites from the bottom, with capitals for the anions and a space between layers. Two layers are parallel if the sites run the same way from the first plane of each to its second. The binding energy is against the layers alone on the same lattice, per area of one interface, and a spacing is between the facing planes of atoms. The potential's step is the electrostatic potential in the vacuum above less that below, and so is positive where the dipole points up. An electron's vacuum level is that much higher below than above. The polarisation is the dipole per area, which is ε₀ times the step. The moved electrons are those that cross the middle of a gap as the layers are put together.", "known_errors": ["Against measurements, r²SCAN+rVV10's mean absolute error, as a share of their mean, is 16% for the steps of BN's and four dichalcogenides' parallel stacks of 2 to 6 layers (chiefly Wang et al., arXiv:2108.07659, and Cao et al., arXiv:2407.20303; 14 values, mostly too low; 18% in changes between like cases, with 13 of 16 the right way; mark met); 2.8% for a BN bilayer's steps up to 1.7 GPa (arXiv:2609.30491; 5 values, mostly too high; 13% in changes between like cases, with 10 of 10 the right way; mark met); 6% for the splittings at K between the layers of WSe₂ (2 values; 36% in changes between like cases, with 1 of 1 the right way; mark met); 7% for bilayers' shear modes (10 values, mostly too low; 29% in changes between like cases, with 4 of 4 the right way; mark met); 6% for their breathing modes (7 values, mostly too low; 48% in changes between like cases, with 5 of 5 the right way; mark met); 51% for a shear wall's width in WS₂ (Weston et al., arXiv:1911.12664, who don't define it; 1 value, too high; mark missed); 0.3% for hexagonal layers' lattice constants, against their bulk crystals' (11 values, mostly too high; 2.2% in changes between like cases, with 53 of 53 the right way; mark met); 1.6% for the distances between layers' middles, against their bulk crystals' (13 values, mostly too high; 3.4% in changes between like cases, with 67 of 67 the right way; mark met). The marks are our own, and were set beforehand.", "Barriers and binding energies weren't checked against measurements. In an early sample of these bilayers, the bridge's energy differs from the RPA's by 6% (40 cases, and 30% at worst) in r²SCAN+rVV10, and by 77% (40 cases, mostly above, and 124% at worst) in HSE06-D3(BJ). Neither the RPA nor HSE06-D3(BJ) has its own spacings, on which that energy depends steeply.", "The LDA has no long-range dispersion. Its binding energies in an early sample of bilayers differ from r²SCAN+rVV10's by 34% (144 cases, mostly below, and 50% at worst).", "In an early sample, Quantum ESPRESSO differs from VASP by 7% (47 cases, mostly below, and at worst −9.9 against +1.9 mV) in the step, and 11% (56 cases, mostly below, and 18% at worst) in the bridge's energy. Each such percentage is the sum of the differences' sizes over the sum of the values'. A later case can differ by more than the sample's worst.", "A Janus layer's own step differs between the codes through Quantum ESPRESSO's potentials, which were made for PBE. In one MoSSe layer its step is 11% under VASP's with PseudoDojo's and 5% over with SG15's, while harder potentials move VASP's by under 2%.", "Band edges and gaps weren't checked against measurements. These methods' gaps, HSE06's included, are usually under a free layer's quasiparticle gap."], "layers_from_the_bottom": [{"layer": "SnS₂", "structure": "octahedral (T)", "r²SCAN+rVV10": {"own_lattice_constant_A": 3.655, "strain_percent": 0.43, "size_of_its_own_step_V": 0.0}}, {"layer": "HfSSe (S–Hf–Se from the bottom)", "structure": "octahedral (T)", "r²SCAN+rVV10": {"own_lattice_constant_A": 3.687, "strain_percent": -0.43, "size_of_its_own_step_V": 0.047}}], "symmetry": "The two hollow stackings aren't related by symmetry, so they can differ in energy, and their dipoles needn't be opposite.", "lattice_constant_A": {"r²SCAN+rVV10": 3.671, "rev-vdW-DF2": 3.675, "optB86b-vdW": 3.669, "LDA": 3.619}, "binding_energy_in_the_lower_hollow_meV_per_A2": {"r²SCAN+rVV10": 16.29, "LDA": 11.34}, "stackings": {"first hollow": {"sites": "AbC AcB", "spacing_A": {"r²SCAN+rVV10": 3.116, "rev-vdW-DF2": 3.032, "optB86b-vdW": 3.037, "LDA": 2.915}, "potential's_step_mV": {"r²SCAN+rVV10": -4.1, "rev-vdW-DF2": 51.3, "optB86b-vdW": 53.6, "LDA": 29.0, "HSE06-D3(BJ)": 0.6}, "upward_force_left_on_the_upper_layer_eV_per_A_per_cell": {"HSE06-D3(BJ)": -0.093}, "electrons_moved_up_1e12_per_cm2": {"r²SCAN+rVV10": [-1.43]}, "shear_mode_of_rigid_layers_per_cm": {"r²SCAN+rVV10": 13.5, "rev-vdW-DF2": 13.5, "optB86b-vdW": 13.6, "LDA": 13.0}, "breathing_mode_of_rigid_layers_per_cm": {"r²SCAN+rVV10": 30.0, "rev-vdW-DF2": 30.6, "optB86b-vdW": 30.6, "LDA": 31.0}, "gap_eV": {"r²SCAN+rVV10": 0.848, "rev-vdW-DF2": 0.455, "optB86b-vdW": 0.465, "LDA": 0.311, "HSE06": 1.273}, "valence_and_conduction_edges_against_the_vacuum_above_eV": {"r²SCAN+rVV10": [-6.112, -5.264], "rev-vdW-DF2": [-5.919, -5.463], "optB86b-vdW": [-5.869, -5.403], "LDA": [-5.828, -5.517], "HSE06": [-6.328, -5.055]}, "their_places": {"r²SCAN+rVV10": ["Γ, with 0% and 100% on the layers from the bottom", "M, with 71% and 29% on the layers from the bottom"], "rev-vdW-DF2 with spin–orbit coupling": ["Γ, with 0% and 100% on the layers from the bottom", "M, with 70% and 30% on the layers from the bottom"], "HSE06": ["Γ, with 0% and 100% on the layers from the bottom", "M, with 59% and 41% on the layers from the bottom"]}}, "second hollow": {"sites": "AbC BaC", "energy_over_the_first_hollow_meV_per_cell": {"r²SCAN+rVV10": -11.11, "optB86b-vdW": -12.42, "LDA": -19.93, "HSE06-D3(BJ)": -14.55}, "spacing_A": {"r²SCAN+rVV10": 3.048, "rev-vdW-DF2": 2.957, "optB86b-vdW": 2.967, "LDA": 2.81}, "potential's_step_mV": {"r²SCAN+rVV10": -35.8, "rev-vdW-DF2": 7.2, "optB86b-vdW": 8.9, "LDA": -34.1, "HSE06-D3(BJ)": -19.0}, "upward_force_left_on_the_upper_layer_eV_per_A_per_cell": {"HSE06-D3(BJ)": -0.095}, "electrons_moved_up_1e12_per_cm2": {"r²SCAN+rVV10": [-0.78]}, "shear_mode_of_rigid_layers_per_cm": {"r²SCAN+rVV10": 16.6, "rev-vdW-DF2": 17.0, "optB86b-vdW": 16.9, "LDA": 18.4}, "breathing_mode_of_rigid_layers_per_cm": {"r²SCAN+rVV10": 31.2, "rev-vdW-DF2": 32.3, "optB86b-vdW": 32.0, "LDA": 34.7}, "gap_eV": {"r²SCAN+rVV10": 0.877, "rev-vdW-DF2": 0.465, "optB86b-vdW": 0.48, "LDA": 0.39, "HSE06": 1.335}, "valence_and_conduction_edges_against_the_vacuum_above_eV": {"r²SCAN+rVV10": [-6.119, -5.242], "rev-vdW-DF2": [-5.927, -5.462], "optB86b-vdW": [-5.876, -5.396], "LDA": [-5.842, -5.452], "HSE06": [-6.333, -4.999]}, "their_places": {"r²SCAN+rVV10": ["Γ, with 0% and 100% on the layers from the bottom", "M, with 99% and 1% on the layers from the bottom"], "rev-vdW-DF2 with spin–orbit coupling": ["Γ, with 0% and 100% on the layers from the bottom", "M, with 98% and 2% on the layers from the bottom"], "HSE06": ["Γ, with 0% and 100% on the layers from the bottom", "M, with 99% and 1% on the layers from the bottom"]}}, "bridge": {"sites": "midway between the hollows", "energy_over_the_first_hollow_meV_per_cell": {"r²SCAN+rVV10": 8.4, "LDA": 4.38, "HSE06-D3(BJ)": 13.84}, "spacing_A": {"r²SCAN+rVV10": 3.182, "LDA": 2.968}, "potential's_step_mV": {"r²SCAN+rVV10": -37.0, "LDA": -31.3, "HSE06-D3(BJ)": -24.2}, "upward_force_left_on_the_upper_layer_eV_per_A_per_cell": {"HSE06-D3(BJ)": -0.09}}, "eclipsed": {"sites": "AbC CbA", "energy_over_the_first_hollow_meV_per_cell": {"r²SCAN+rVV10": 62.74, "optB86b-vdW": 63.81, "LDA": 50.73, "HSE06-D3(BJ)": 98.79}, "spacing_A": {"r²SCAN+rVV10": 3.679, "rev-vdW-DF2": 3.569, "optB86b-vdW": 3.571, "LDA": 3.484}, "potential's_step_mV": {"r²SCAN+rVV10": -98.3, "rev-vdW-DF2": -69.9, "optB86b-vdW": -64.6, "LDA": -127.7, "HSE06-D3(BJ)": -77.5}, "upward_force_left_on_the_upper_layer_eV_per_A_per_cell": {"HSE06-D3(BJ)": -0.079}}}, "sliding_between_the_hollows": {"change_in_the_step_from_the_first_to_the_second_mV": {"r²SCAN+rVV10": -31.7, "rev-vdW-DF2": -44.1, "optB86b-vdW": -44.7, "LDA": -63.1, "HSE06-D3(BJ)": -19.6}, "half_the_change_in_polarisation_pC_per_m": {"r²SCAN+rVV10": 0.14, "rev-vdW-DF2": 0.195, "optB86b-vdW": 0.198, "LDA": 0.279, "HSE06-D3(BJ)": 0.087}, "methods_agree_on_that_change's_sign": "yes", "methods_agree_on_the_lower_hollow": "yes", "barrier_from_the_lower_hollow_meV_per_cell": {"r²SCAN+rVV10": 19.92, "LDA": 25.76}, "barrier_from_the_lower_hollow_meV_per_A2": {"r²SCAN+rVV10": 1.707, "LDA": 2.272}, "barrier_from_the_higher_hollow_meV_per_cell": {"r²SCAN+rVV10": 8.82, "LDA": 5.83}, "largest_shear_stress_out_of_the_lower_hollow_MPa": {"r²SCAN+rVV10": 370.0, "optB86b-vdW": 386.0, "LDA": 467.0}}, "r²SCAN+rVV10_along_the_long_diagonal": {"shift_from_the_eclipsed_stacking_A": [0.0, 1.06, 2.119, 2.649, 3.179, 3.709, 4.239, 5.298], "energy_meV_per_cell": [62.74, 37.64, 0.0, 5.81, 8.4, -1.08, -11.11, 36.15], "spacing_A": [3.679, 3.423, 3.116, 3.163, 3.182, 3.112, 3.048, 3.409], "potential's_step_mV": [-98.3, -69.7, -4.1, -18.5, -37.0, -41.4, -35.8, -80.7]}, "r²SCAN+rVV10_structure_in_the_second_hollow": {"cell_A": [[3.1791, -1.8354, 0.0], [3.1791, 1.8354, 0.0], [0.0, 0.0, 24.0]], "fractional_positions": {"S": "0.0000 0.0000 0.3129; 0.6667 0.6667 0.4348; 0.3333 0.3333 0.5618", "Sn": "0.3333 0.3333 0.3738", "Hf": "0.0000 0.0000 0.6198", "Se": "0.6667 0.6667 0.6871"}}, "run_times": ["r²SCAN+rVV10 relaxation in VASP, 15 runs (3 to 6 atoms): 61 to 494 s each on 8 vCPUs (AMD EPYC, Intel Xeon).", "r²SCAN+rVV10 relaxation in VASP, 6 runs (6 atoms): 443 to 682 s each on 16 vCPUs (AMD EPYC, Intel Xeon).", "r²SCAN+rVV10 single point and bands in VASP, 2 runs (6 atoms): 155 to 191 s each on 16 vCPUs (AMD EPYC).", "r²SCAN+rVV10 single points in VASP, 2 runs (6 atoms): 476 to 553 s each on 8 vCPUs (AMD EPYC, Intel Xeon).", "rev-vdW-DF2 relaxation in VASP, 18 runs (3 to 6 atoms): 19 to 684 s each on 8 vCPUs (AMD EPYC, Intel Xeon).", "rev-vdW-DF2 single point and bands in VASP, 2 runs (6 atoms): 136 to 297 s each on 8 vCPUs (AMD EPYC).", "rev-vdW-DF2 single point and bands with spin–orbit coupling in VASP, 2 runs (6 atoms): 246 to 603 s each on 16 vCPUs (AMD EPYC).", "rev-vdW-DF2 single points in VASP, 2 runs (6 atoms): 230 to 251 s each on 8 vCPUs (Intel Xeon).", "optB86b-vdW relaxation in VASP, 18 runs (3 to 6 atoms): 22 to 691 s each on 8 vCPUs (AMD EPYC, Intel Xeon).", "optB86b-vdW single point and bands in VASP, 2 runs (6 atoms): 105 to 788 s each on 8 vCPUs (AMD EPYC).", "optB86b-vdW single points in VASP, 2 runs (6 atoms): 233 to 398 s each on 8 vCPUs (AMD EPYC, Intel Xeon).", "LDA relaxation in VASP, 18 runs (3 to 6 atoms): 16 to 557 s each on 8 vCPUs (AMD EPYC, Intel Xeon).", "LDA single point and bands in VASP, 2 runs (6 atoms): 63 to 91 s each on 8 vCPUs (AMD EPYC, Intel Xeon).", "LDA single points in VASP, 2 runs (6 atoms): 251 to 267 s each on 8 vCPUs (AMD EPYC).", "HSE06-D3(BJ) single point in VASP, 4 runs (6 atoms): 721 to 2,096 s each on 32 vCPUs (AMD EPYC).", "r²SCAN+rVV10 single points with spin in VASP, 2 runs (6 atoms): 242 to 253 s each on 8 vCPUs (AMD EPYC).", "r²SCAN+rVV10 single points of the layers, together and alone, in VASP, 2 runs (6 atoms): 181 to 245 s each on 8 vCPUs (AMD EPYC)."]}